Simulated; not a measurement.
{"formula": "ScAg3Au12", "space_group": "P4/mmm", "property": "optical response and colour of a metal", "method": {"name": "r²SCAN", "program": "dft", "known_error": "In our tests on 21 metals, its reflectance near 633 nm missed the measured one by 4 percentage points in the median, but by 19 to 28 in copper, TiN and AuAl₂, and in an earlier test by 38 in VN."}, "notes": ["The spectrum is that of independent particles, without local fields or spin–orbit coupling. The free electrons' damping isn't calculated, but taken as 0.1 eV. The transitions between bands are smeared by 0.1 eV, and their lifetimes, which would smooth peaks and dips, are left out.", "A reflectance is a flat surface's at normal incidence, and the colour is that of its mirror reflection in daylight. They and ε are means over polarisations. The film is free-standing and has that mean ε, and the sunlight is AM1.5G. The sphere is far smaller than the wavelength, and a value for a range is a mean over photon energy.", "r²SCAN puts the filled d bands of Au too high, so any transitions from them begin too low, in a true metal by some tenths of an eV.", "The lowest plasmon is taken as the first energy at which ε₁ rises through zero with an ε₂ under 2, or under 5 if that zero is sharp."], "structure": {"cell": {"a": 4.146, "c": 16.365}, "sites": [["Sc", "1a", 0, 0, 0], ["Ag", "1b", 0, 0, 0.5], ["Ag", "2g", 0, 0, 0.2519], ["Au", "1c", 0.5, 0.5, 0], ["Au", "1d", 0.5, 0.5, 0.5], ["Au", "2h", 0.5, 0.5, 0.251], ["Au", "4i", 0, 0.5, 0.1246], ["Au", "4i", 0, 0.5, 0.3757]], "relaxed_in": "r²SCAN", "starting_structure": "a calculated one from the Alexandria database"}, "values": {"unscreened_plasma_energy_of_free_electrons_eV": 5.8, "least_unscreened_plasma_energy_over_polarisations_eV": 4.97, "polarisation_of_plasmon_and_onset": "across c", "lowest_plasmon_eV": null, "interband_onset_eV": null, "reflectance_percent": {"450 nm": 46, "550 nm": 64, "633 nm": 84, "650 nm": 86}, "permittivity_at_633_nm": {"ε1": -14, "ε2": 5.3}, "interband_ε2": {"0.5 eV": 142, "0.75 eV": 49, "1 eV": 36, "1.25 eV": 24, "1.5 eV": 17, "2 eV": 4.8, "3 eV": 8.3, "5 eV": 5.4}, "plasmonic_quality_−ε1/ε2_at_633_nm": 2.7, "colour_CIELAB": {"L*": 85, "a*": 9, "b*": 19, "C*": 21}, "sunlight_absorbed_by_an_opaque_piece_percent": 25, "daylight_through_a_10_nm_film_percent": 48, "width_of_hyperbolic_range_eV": 0.0, "absorption_of_a_small_sphere_in_water_um2_per_um3": {"400 to 700 nm": 28, "700 to 1350 nm": 2.3}, "mean_interband_ε2_from_800_to_2500_nm": 43}, "ground_state": {"method": "r²SCAN", "program": "dft", "energy_above_hull_meV_per_atom": 33, "magnetic_order": "none"}, "notes_on_the_results": {"notes": ["The free electrons' plasma energy is 5.80 eV (6.2 across c and 5.0 along c). The plasmon is given for light polarised across c, where the crystal conducts best. That polarisation's ε₁ first rises through zero at 6.46 eV, but with an ε₂ of 3.4 that is too damped to count as a plasmon. With such a loss a zero counts only if its width is under a fifth of its energy, and this one's width is 4.60 eV. That polarisation has no plasmon up to 24 eV.", "Up to 8 eV, the mean ε₂ of the transitions between bands has a local peak of 8.5 at 3.7 eV. For light polarised across c, the ε₂ of the transitions between bands is already over 1 at 0.3 eV, the lowest energy that is looked at, so no onset is given.", "The absorption of a small sphere of it in water has no strong, clear peak between 0.5 and 5 eV, but rises to 85 μm² per μm³ by 5 eV. The sphere's plasmon needs ε₁ near −3.5 and a small ε₂."]}, "run_times": {"this_property": ["r²SCAN single point with independent-particle optics (16 atoms, 256 k-points, 128-point k-mesh for the optics, 243 bands, k·p interpolation between the k-points): 5.4 min on 4 vCPUs (Intel Xeon)."]}}